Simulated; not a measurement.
{"formula": "Sc4Co3Au", "space_group": "P4/mmm", "property": "magnetic ground state among collinear orders", "method": {"name": "r²SCAN", "program": "dft", "known_error": "On metals of V to Ni other than oxides and halides in our tests, it told rightly whether a magnet has a net moment or is an antiferromagnet in 82 of 96, made strong magnets' net moments 14% too large on average, and gave moments to 13 of 22 that have no magnetic order. Its competing phases and elements may have used any of our builds. Put on one zero, their energies agreed within 0.13 meV per atom in nine of ten, but about one magnetic run in fifty ended in another state."}, "notes": ["The moments are spins alone, and a site's is that within a sphere whose radius is about 0.4 of its atom's shortest bond.", "A label such as Sc1 counts that element's sites, in the structure's order.", "The values with spin–orbit coupling rest on a further run, with no atom moved and the spins started along c. All the others leave it out.", "r²SCAN puts the magnetic metals Cr, Fe and Co too low in energy beside many of their compounds, so one that has been made can seem unstable, most of all where that element is among its competing phases.", "Plain r²SCAN's moments in the antiferromagnetic metals that we tested were about right where the measured ones are large, but 1 to 2 μB too high where those are about 2 μB or less. Plain r²SCAN also gives moments, small or large, to many metals that have no magnetic order."], "caution": "Some of these results are doubtful; see the notes after them.", "structure": {"cell": {"a": 3.179, "c": 13.097}, "sites": [["Sc", "2g", 0, 0, 0.1189], ["Sc", "2g", 0, 0, 0.3569], ["Co", "1c", 0.5, 0.5, 0], ["Co", "2h", 0.5, 0.5, 0.2434], ["Au", "1d", 0.5, 0.5, 0.5]], "relaxed_in": "r²SCAN", "starting_structure": "a guess, made by putting other elements into another crystal's structure, and relaxing or resizing it with learned potentials"}, "values": {"magnetic_order": "antiferromagnetic", "kind_of_order_is_decided_in_this_method": false, "net_moment_μB_per_formula_unit": 0.0, "site_moments_μB": {"Sc1": [0.38, -0.38], "Sc2": [0.24, -0.24], "Co1": [1.23, -1.23], "Co2": [1.31, -1.31]}, "with_spin_orbit": {"sizes_of_spin_moments_μB": {"Sc": {"from": 0.23, "to": 0.38}, "Co": 1.28}}, "without_it_on_the_same_k_points": {"sizes_of_spin_moments_μB": {"Sc": {"from": 0.24, "to": 0.38}, "Co": 1.28}}, "list_of_orders": [{"order": "parallel spins", "energy_meV_per_magnetic_atom": 0}, {"order": "the ground state's order (spins opposed in none of the Co1–Co2 pairs at 3.16 Å, none of the Co1–Co1 pairs at 3.21 Å and all of the Co2–Co2 pairs at 6.53 Å)", "energy_meV_per_magnetic_atom": 9.5}, {"order": "spins opposed in all of the Co1–Co2 pairs at 3.16 Å, none of the Co1–Co1 pairs at 3.21 Å and none of the Co2–Co2 pairs at 6.53 Å", "energy_meV_per_magnetic_atom": 40}]}, "ground_state": {"method": "r²SCAN", "program": "dft", "energy_above_hull_meV_per_atom": 2}, "notes_on_the_results": {"notes": ["By their coarse meshes of k-points, the list's energies can be several meV off.", "The magnetic order is undecided, since the lowest states are too close to rank with confidence. One of them has a net moment of 1.4 μB per formula unit, and the values are for another. Spins are parallel out to 6.38 Å, and opposed in all of the Co2–Co2 pairs at 6.72 Å and in none of the Co1–Co1 pairs at 7.11 Å. The spins form (001) layers 3.2 to 6.7 Å apart, three up and three down.", "This is the lowest state found from 15 collinear starts. The list's distances and energies, per Co, are from rougher runs with fewer k-points, on the structure relaxed from parallel spins. With the two compared states relaxed and with the full k-points, this state lies 0.9 meV per Co below parallel spins. The list leaves out further states, from +49 up.", "This order ends lower than in the list, after a relaxation that strains the crystal by up to 1.9%."]}}